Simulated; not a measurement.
{"formula": "K3CdBr5", "space_group": "I4/mcm", "property": "relaxed structure and formation energy", "method": {"name": "r²SCAN+rVV10", "program": "dft"}, "notes": ["A learned potential took the relaxation's first steps, and DFT finished it. No distortion of lower symmetry was looked for, except any that an order of spins or orbitals brings, so the crystal may be unstable against one.", "The hull is built from a list of measured and predicted phases of these elements, in the same method. Most of those were relaxed by a learned potential and then loosely by DFT, which in a few left the potential's cell as it was.", "A label such as K1 counts that element's sites, in the structure's order.", "The formation energy is relative to bcc K, hcp Cd and solid Br₂.", "Our list of phases has no other structure of this formula, so none was compared.", "The gap of a halide in r²SCAN+rVV10 is typically 25 to 35% too narrow, by our tests."], "values": {"formation_energy_eV_per_atom": -1.637, "energy_above_hull_meV_per_atom": 47, "cohesive_energy_eV_per_atom": 2.92, "band_gap_eV": 3.29, "gap_is_direct": false, "least_direct_gap_eV": 3.39, "density_g_per_cm3": 3.59, "volume_Å3_per_atom": 32.32, "magnetic_order": "none", "dimensions_of_bonding": 3, "is_polar": false, "nearest_neighbours_Å": {"Cd–Br": 2.58, "K–Br": 3.19}, "neighbours": {"K1": "10 Br (8 at 3.63 and 2 at 3.89 Å)", "K2": "8 Br (2 at 3.19, 2 at 3.28 and 4 at 3.54 Å)", "Cd": "4 Br at 2.58 Å [CdBr₄ tetrahedron, angles 101 to 114°]", "Br1": "6 K (4 at 3.28 and 2 at 3.89 Å)", "Br2": "1 Cd at 2.58 Å and 5 K (1 at 3.19, 2 at 3.54 and 2 at 3.63 Å)"}, "shortest_distances_of_other_pairs_Å": {"K–K": 3.71}, "lowest_mixture_of_other_formulas": [{"formula": "K4CdBr6", "space_group": "R-3c", "share_of_atoms": 0.815, "formation_energy_eV_per_atom": -1.738, "structure_is_by_analogy": true}, {"formula": "KCdBr3", "space_group": "Pnma", "share_of_atoms": 0.185, "formation_energy_eV_per_atom": -1.446, "structure_is_by_analogy": true}], "energy_above_that_mixture_meV_per_atom": 47}, "structure": {"cell": {"a": 8.643, "c": 15.572}, "sites": [["K", "4a", 0, 0, 0.25], ["K", "8h", 0.1519, 0.6519, 0], ["Cd", "4b", 0, 0.5, 0.25], ["Br", "4c", 0, 0, 0], ["Br", "16l", 0.1631, 0.6631, 0.3552]], "relaxed_in": "r²SCAN+rVV10", "before_relaxation": {"source": "a calculated one from the Alexandria database", "space_group": "I4/mcm", "cell": {"a": 8.974, "c": 16.004}, "sites": [["K", "4a", 0, 0, 0.25], ["K", "8h", 0.1598, 0.6598, 0], ["Cd", "4b", 0, 0.5, 0.25], ["Br", "4c", 0, 0, 0], ["Br", "16l", 0.1584, 0.6584, 0.3544]]}}, "notes_on_the_results": {"notes": ["No moments survive from a start with parallel spins.", "The band gap is indirect, from the zone-boundary point k = (0, 0, 1) to Γ. The least direct gap lies at Γ. Here k is in the reciprocal axes of the conventional cell."], "on_the_method": {"known_error": "On compounds with a large volume per atom in our tests, it missed measured formation enthalpies by 0.06 eV per atom and volumes by 1.7% on average. Its competing phases and elements may have used any of our builds. Put on one zero, their energies agreed within 0.13 meV per atom in nine of ten, but about one magnetic run in fifty ended in another state."}}, "run_times": {"relaxation_and_ground_state": ["The learned potential PET-MAD, first guess at the structure, which DFT may not use (18 atoms): 10 s on 4 vCPUs (AMD EPYC).", "r²SCAN+rVV10 single point, 2 runs (18 atoms): 17 s (75 k-points) and 18 s (16 k-points, spin-polarised) on 4 vCPUs (Intel Xeon).", "r²SCAN+rVV10 relaxation (18 atoms, 16 k-points, 6 steps): 11 s on 16 vCPUs (Intel Xeon).", "r²SCAN+rVV10 single point with band energies, 2 runs (18 atoms, 16 k-points): 6 s (bands at 12 k-points) and 9 s (bands at 38 k-points) on 16 vCPUs (Intel Xeon).", "r²SCAN+rVV10 single point with band energies (18 atoms, 16 k-points, bands at 6 k-points): 11 s on 4 vCPUs (Intel Xeon).", "Together these used 11 vCPU-minutes."]}}